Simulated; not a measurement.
{"formula": "NdCo9Si4", "space_group": "I4/mcm", "property": "orbital make-up of the electronic states", "method": {"name": "r²SCAN, with Löwdin's projections of the states", "program": "our DFT code", "known_error": "In our tests on 61 crystals, our DFT code and VASP agreed within 0.05 eV on a centre and 1 point on a share nine times in ten, but another choice of orbitals often changes a share by 10 to 60% of itself, and typically moves a centre by 0.1 eV, or by 0.3 for an early metal's d and 0.7 for a metal's p."}, "notes": ["Our DFT code projects the states on free atoms' orbitals, made orthogonal by Löwdin's method, and our own script averages over energy, so counts and shares are approximate.", "A shell's centre is the mean energy of the middle 80% of its filled states, over all its element's atoms, and its marks are the means around their 10% and 90% points. Its count includes its share of the bonds, so a formally empty shell has one too.", "Energies are from the Fermi level, and states are counted down to −12 eV, or −17 for Nd 5d and Si 3p. A shell may have gaps between its marks, so its centre is a mean and needn't be a level. Weight in a distant band can pull a mark far out, and the centre too.", "Densities of states are of both spins, and are converged to about 5%, except beside narrow peaks and in dips. Those at the Fermi level are averaged over about 0.1 eV, so beside a steep edge they take in its tail.", "The rest of the states lies in shells that aren't named, such as most elements' outer s, or in no orbital, as between the atoms. Most metals' empty p shells aren't projected on, so their neighbours' counts and shares take in part of that weight.", "The d shell of Nd is wide enough to take in part of the neighbours' states, so its weight in the filled states and at the Fermi level can be too high.", "The remaining notes are on the crystal's structure and ground state.", "Nd is calculated as trivalent, with its 4f electrons held in the core, so their moment and levels are left out. Its PAW file is pslibrary's, regenerated with an added f projector that was set by agreement with VASP.", "r²SCAN can give a metal moments that are too large, or that the real one lacks, and can choose the wrong order."], "values": {"filled_shells": {"Nd 5d": {"electrons_per_atom": 2.4, "centre_eV": -3.01, "lower_mark_eV": -7.6, "upper_mark_eV": -0.6}, "Co 3d": {"electrons_per_atom": 7.9, "centre_eV": -2.39, "lower_mark_eV": -4.6, "upper_mark_eV": -0.7}, "Si 3p": {"electrons_per_atom": 3.1, "centre_eV": -4.35, "lower_mark_eV": -7.1, "upper_mark_eV": -1.5}}, "states_at_the_fermi_level_per_eV_per_atom": 0.38, "mean_states_per_eV_per_atom_in_ranges_from_the_fermi_level": {"−1.5 to 0 eV": 1.12, "−0.3 to 0 eV": 0.72, "0 to 0.3 eV": 0.46, "0 to 1.5 eV": 0.68}, "shares_at_the_fermi_level_percent": {"Co 3d": 65, "Si 3p": 17, "Nd 5d": 7, "the rest": 12}, "states_at_the_fermi_level_per_eV_per_atom_of_its_element": {"Nd 5d": 0.37, "Co 3d": 0.38, "Si 3p": 0.22}}, "structure": {"cell": {"a": 7.693, "c": 11.574}, "sites": [["Nd", "4a", 0, 0, 0.25], ["Co", "4d", 0, 0.5, 0], ["Co", "16k", 0.068, 0.1967, 0], ["Co", "16l", 0.1281, 0.6281, 0.3199], ["Si", "16l", 0.1675, 0.6675, 0.1242]], "relaxed_in": "r²SCAN", "starting_structure": "a calculated one from the Materials Project"}, "ground_state": {"method": "r²SCAN", "program": "our DFT code", "energy_above_hull_meV_per_atom": 0, "magnetic_order_without_4f_moments": "ferromagnetic"}, "notes_on_the_results": {"notes": ["Within 1.5 eV of the Fermi level the density of states, per eV and atom and averaged over about 0.1 eV, is highest (1.52) at −1.30 eV. Within 1.5 eV of the Fermi level it is lowest (0.33) at +0.10 eV."]}, "run_times": {"this_property": ["Our DFT code, r²SCAN single point with density of states (28 atoms, 6×6×6 k-mesh, 12×12×12 k-mesh for the density of states, spin-polarised): 4.0 min on 16 vCPUs (AMD EPYC)."]}}